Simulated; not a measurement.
{"formula": "U2S3I2", "space_group": "C2/m", "property": "magnetic ordering temperature, exchange couplings and magnons", "method": {"name": "r²SCAN+rVV10 fit to collinear orders' energies, with a classical Monte Carlo", "program": "The DFT code and UppASD 6.0.2", "known_error": "Our tests had too few crystals with such spins to give its error."}, "notes": ["The couplings are from the energies of collinear orders, with the relaxed crystal held. 25 runs were made, in cells of up to 28 atoms. The k-meshes have 30 to 112 points.", "The Curie–Weiss temperature is much rougher than an ordering temperature, and can have the wrong sign where couplings compete.", "With the same couplings, quantum spins S would have mean-field and Curie–Weiss temperatures (S + 1)/S times as large as these classical ones.", "The remaining notes are on the crystal's structure and ground state.", "A partly filled 5f shell has several states in r²SCAN, and a calculation can end in one that is up to 0.1 eV per atom above the lowest, with another gap and another ranking of the magnetic orders.", "The ground state's moments on uranium are the spins alone, without the orbital moments that spin–orbit coupling brings. The real moments on uranium, and their order, may be quite different, or they may vanish.", "r²SCAN puts the filled 5f levels of uranium too high and the empty ones too low, so the real gap may be much wider than r²SCAN's.", "r²SCAN+rVV10 can choose the wrong magnetic order, or give one to a crystal that really has none."], "caution": "The crystal's structure or ground state is in some doubt; see the notes after the results.", "structure": {"cell": {"a": 12.021, "b": 3.941, "c": 8.917, "beta": 118.21}, "sites": [["U", "4i", 0.3492, 0, 0.7493], ["S", "2a", 0, 0, 0], ["S", "4i", 0.1277, 0, 0.4329], ["I", "4i", 0.3418, 0, 0.211]], "relaxed_in": "r²SCAN+rVV10", "starting_structure": "a calculated one from the Alexandria database"}, "values": {"curie_temperature_K": null}, "ground_state": {"method": "r²SCAN+rVV10", "program": "dft", "energy_above_hull_meV_per_atom": 69, "magnetic_order": "ferromagnetic"}, "notes_on_the_results": {"notes": ["Because of the f moments of U, none of the figures below is given as a value.", "They are fitted to E = −Σ J e·e over pairs of unit vectors, so a positive J favours parallel spins. There are 11 couplings, out to 8.0 Å, which take in those of longer bonds. Of the couplings, 1 is too small to tell from none, and taken as none. The fit misses the energies by 0.12 meV per spin, where those energies span 24 meV per spin. With only 7 of the couplings it misses by 0.25, so the others may be standing in for something else, and the results are rough. The spins are U 2.0 μB, by the orders' net moments. Spin–orbit coupling is left out, and the functional describes the f moments of U badly, so what follows may be far from the truth.", "The chief couplings in meV, each with the first atom's number of such neighbours: U–U +8.9 (2 at 3.94 Å), +4.6 (1 at 4.22 Å), +0.6 (2 at 4.39 Å), +0.9 (2 at 5.77 Å), +0.5 (2 at 6.30 Å), +0.16 (4 at 6.33 Å), +0.48 (1 at 6.94 Å), −0.32 (1 at 7.41 Å), +0.29 (2 at 7.88 Å), +0.18 (2 at 7.98 Å).", "All of one atom's couplings add up to: U +28.2 meV.", "In the model this order is stable against every small turn, so no spiral, canting or other order lies lower.", "In a classical Monte Carlo (UppASD) it orders at 62 K, against 109 K in mean field. The Curie–Weiss temperature is +109 K for these classical spins.", "Magnons, by UppASD's linear spin-wave theory without anisotropy: their band is 49 meV wide, and the stiffness D of ħω = Dq² is 56 meV Å², the geometric mean of three principal values that run from 18 to 180. That is an exchange stiffness A of 0.48 pJ/m.", "The remaining notes are on the crystal's structure and ground state.", "The crystal's relaxation began in space group P-1 with 7 atoms in the primitive cell, and ended within 0.03 Å of the higher symmetry of space group C2/m.", "The crystal's strongest bonds, judged by their lengths, formed layers before its relaxation, and now form a three-dimensional network."]}, "run_times": {"this_property": ["r²SCAN+rVV10 single point, 25 runs (spin-polarised): from 9 s (7 atoms, 112 k-points) to 74 s (28 atoms, 30 k-points) on 16 vCPUs, summing to 8.5 min.", "UppASD, classical Heisenberg Monte Carlo temperature scan with the model's ground state and spin waves (2 spins and 19 couplings per cell, supercells of some thousands of spins): 14 s on 16 vCPUs (Intel Xeon).", "Together these used 2.3 vCPU-hours."]}}